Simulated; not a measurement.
{"formula": "VN", "space_group": "I4/mmm", "property": "relaxed structure and ground state", "method": {"name": "B3LYP", "program": "dft", "in_general": "The crystal is relaxed with density functional theory in a plane-wave PAW code, using B3LYP, a hybrid functional that was fitted to molecules, with a fifth of exact exchange, with spin. DFT starts from a learned potential's guess (PET-MAD or PET-OMat) where that lies near the starting structure, and from the starting structure too where the guess goes far. A few collinear magnetic orders are tried wherever a moment survives, and the relaxation keeps the starting symmetry unless such an order lowers it. All this is at 0 K, for perfectly ordered crystals, without zero-point energy, spin–orbit coupling, a Hubbard U or long-range dispersion forces. Here r²SCAN relaxes each crystal first and searches its magnetic orders. B3LYP then relaxes it again on a coarser k-mesh, and its energy is corrected to the usual mesh by the change that r²SCAN shows between the two. In HSE06, where we tested it, that leaves an error of about 2 meV per atom in an insulator, and up to 20 in a metal. Where both functionals give a crystal no moments and a gap of over 0.15 eV, and r²SCAN shows that the coarser mesh displaces its structure, that is corrected in the same way."}, "caution": "Some of these results are doubtful; see the notes after them.", "structure": {"cell": {"a": 3.032, "c": 4.092}, "sites": [["V", "2a", 0, 0, 0], ["N", "2b", 0, 0, 0.5]], "relaxed_in": "B3LYP", "starting_structure": "a measured one from the Crystallography Open Database", "before_relaxation": {"space_group": "Fm-3m", "cell": {"a": 4.133}, "sites": [["V", "4a", 0, 0, 0], ["N", "4b", 0.5, 0.5, 0.5]]}}, "values": {"volume_Å3_per_atom": 9.41, "density_g_per_cm3": 5.73, "band_gap_eV": 1.7, "least_direct_gap_eV": 1.89, "magnetic_order": "antiferromagnetic", "net_spin_moment_μB_per_formula_unit": 0.0, "largest_atomic_spin_moment_μB": 1.35}, "measured": ["Measured at an unlisted temperature, in space group Fm-3m: a = 4.133 Å (Sharygin et al., Minerals, 2020; COD 1557477). The relaxed volume is 6.6% larger. The relaxed crystal is less symmetric than the measured one: its cell's shape differs by strains of up to 3.1%."], "notes_on_the_results": {"notes": ["Relaxed VN: space group I4/mmm, 2 atoms in the primitive cell, 9.41 Å³ per atom, 5.73 g/cm³", "The crystal began in space group Fm-3m with 2 atoms in the primitive cell, and lost some of that symmetry.", "Neighbours: V has 6 N (2 at 2.05 and 4 at 2.14 Å) and 12 V (8 at 2.96 and 4 at 3.03 Å) [VN₆ octahedron]. N has 6 V (2 at 2.05 and 4 at 2.14 Å).", "Formation energy: −1.233 eV per atom, from bcc V (space group Im-3m) and N₂ molecules.", "Magnetism: antiferromagnetic, with no net moment. Spins are opposed in half of the V–V pairs at 2.96 Å and in all at 3.03 Å. The spins form (111) layers 0.9 Å apart, two up and two down. The pairs that N bridges at over 140° are V–N–V at 4.09 Å (180°), all opposed; and V–N–V at 4.29 Å (179°), all parallel. The moments within atomic spheres, whose radii are about 0.4 of each atom's shortest bond and so grow with it, are V ±1.35 μB. r²SCAN's lowest order has no gap, so the orders were also searched in r²SCAN with a U, and its best with opposed spins was then relaxed in B3LYP, as were parallel spins. In B3LYP it lies 472 meV per V below them, give or take 40 on these k-meshes. Only one of the two has a gap, so they may differ in the state of their orbitals and not just in the coupling of their spins. So that difference isn't given as the energy between orders. In r²SCAN itself, the best order with opposed spins lies 141 meV per V below parallel spins.", "The d or f electrons can settle in several states. Started from orbitals that a U had ordered, they end 49 meV per atom lower than from the usual start, before B3LYP moves any atom, and that state is given. The U itself isn't in the result.", "B3LYP began from r²SCAN's result, and ran on a coarser k-mesh. r²SCAN makes this crystal a metal, unlike B3LYP, so it can't correct the energy for that mesh, which may leave it off by a few meV per atom.", "r²SCAN had relaxed the crystal to 8.91 Å³ per atom.", "Band gap (B3LYP): 1.70 eV, indirect. The least direct gap is 1.89 eV. That is in the zone of the magnetic cell, which is 4 times as large as the crystal's primitive cell and folds its bands. On this structure r²SCAN has no gap."]}, "run_times": {"this_calculation": ["r²SCAN single point, 17 runs: from 1 s (2 atoms, 15×15×15 k-mesh, light settings) to 23 s (8 atoms, 1,152 k-points, spin-polarised) on 4 vCPUs, summing to 2.8 min.", "r²SCAN single point, 3 runs (8 atoms, spin-polarised): from 13 s to 41 s (both of those: 3,456 k-points) on 16 vCPUs, summing to 69 s.", "r²SCAN relaxation, 6 runs (spin-polarised): from 15 s (2 atoms, 17×17×17 k-mesh, 5 steps) to 36 s (2 atoms, 23×23×23 k-mesh, 5 steps) on 4 vCPUs, summing to 2.4 min.", "r²SCAN relaxation, 6 runs (spin-polarised): from 16 s (8 atoms, 600 k-points, 6 steps) to 1.8 min (8 atoms, 3,456 k-points, 8 steps) on 16 vCPUs, summing to 4.7 min.", "r²SCAN relaxation, with its SCF unconverged (2 atoms, 17×17×17 k-mesh, spin-polarised, 4 steps): 34 s on 4 vCPUs (Intel Xeon).", "r²SCAN+U single point, 17 runs: from 2 s (2 atoms, 8×8×8 k-mesh, spin-polarised) to 3.8 min (8 atoms, 864 k-points, spin-polarised) on 4 vCPUs (Intel Xeon), summing to 9.5 min.", "r²SCAN+U search for the lowest filling of the orbitals, 2 runs (spin-polarised, light settings): 3 s (2 atoms, 5×5×5 k-mesh) and 7 s (8 atoms, 32 k-points) on 4 vCPUs (Intel Xeon).", "B3LYP single point, 12 runs (spin-polarised): from 2.1 min (2 atoms, 3,456 k-points) to 28 min (4 atoms, 1,728 k-points) on 16 vCPUs, summing to 95 min.", "PBEsol+U single point, 12 runs (spin-polarised): from 1 s (2 atoms, 5×5×5 k-mesh) to 3 s (8 atoms, 32 k-points) on 4 vCPUs (Intel Xeon), summing to 23 s.", "PBEsol+U search for the lowest filling of the orbitals, 4 runs (spin-polarised, light settings): from 6 s (2 atoms, 5×5×5 k-mesh) to 86 s (8 atoms, 32 k-points) on 4 vCPUs (Intel Xeon), summing to 2.4 min.", "B3LYP relaxation, 3 runs (spin-polarised): from 6.9 min (2 atoms, 3,456 k-points, 5 steps) to 24 min (8 atoms, 864 k-points, 7 steps) on 16 vCPUs, summing to 49 min.", "r²SCAN single point with band energies (8 atoms, 1,152 k-points, bands at 307 k-points, spin-polarised): 19 s on 16 vCPUs (AMD EPYC).", "B3LYP single point with band energies (8 atoms, 245 k-points, bands at 11 k-points, spin-polarised): 4.1 min on 16 vCPUs (AMD EPYC).", "Together these used 42 vCPU-hours."]}}